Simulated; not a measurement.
{"formula": "CuAu", "space_group": "C2/m", "property": "band gap", "method": {"name": "HSE06, without phonons or spin–orbit coupling", "program": "dft", "known_error": "In our tests HSE06 closed several narrow gaps, of up to 0.3 eV, and an optical one of 0.75 eV. A zero can also be false where the real crystal has a lower symmetry."}, "caution": "The crystal's structure or ground state is in some doubt; see the notes after the results.", "values": {"band_gap_eV": 0.0, "band_gap_with_spin_orbit_eV": null}, "structure": {"cell": {"a": 9.441, "b": 2.792, "c": 4.582, "beta": 105.77}, "sites": [["Cu", "4i", 0.1402, 0, 0.3518], ["Au", "4i", 0.3881, 0, 0.1682]], "relaxed_in": "r²SCAN", "starting_structure": "a calculated one from the Alexandria database"}, "ground_state": {"method": "r²SCAN", "program": "dft", "energy_above_hull_meV_per_atom": 16, "band_gap_eV": 0.0, "band_gap_with_spin_orbit_eV": 0.0, "magnetic_order": "none"}, "notes_on_the_results": {"notes": ["HSE06 with spin–orbit coupling wasn't run, since so plain a metal would have no gap with it either.", "The remaining notes are on the crystal's structure and ground state.", "The crystal lies 16 meV per atom above another structure of this formula, a measured one (COD 9004223) in space group P4/mmm."]}, "run_times": {"this_property": ["HSE06 single point with band energies (4 atoms, 270 k-points, bands at 7 k-points): 8 s on 16 vCPUs (AMD EPYC)."]}}